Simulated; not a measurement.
{"formula": "Zn2SiO4", "space_group": "I-42d", "property": "electronic permittivity and Born charges", "method": {"name": "HSE06 perturbation theory, with the ions held, on the structure from r²SCAN", "program": "dft", "known_error": "In our tests of HSE06 on 19 crystals without moments, the electronic permittivity was typically 2% from the measured one, and at worst 35% too low."}, "notes": ["The indices and the reflectance, at normal incidence, hold well below the gap and above the vibrations, and the polarisability is by Clausius and Mossotti's relation. A single permittivity is a mean over directions, and the single index and the reflectance follow from the mean electronic permittivity. The principal indices are listed lowest first, and the birefringence is their spread.", "Tensors have x along a and y in the plane of a and b, and a Born tensor is that of the atom at its site's listed position, with a row for each direction of the field.", "The structure's stability wasn't tested in HSE06.", "The remaining notes are on the crystal's structure and ground state.", "The measured crystal that matches it was made under high pressure, and may be only metastable at normal pressure.", "A real form can lie above another if it is made at high pressure or temperature. DFT can also misrank two forms, as r²SCAN puts rutile above anatase, and hcp Co above bcc.", "The gap in r²SCAN is typically 20 to 30% too narrow, by our tests."], "caution": "The crystal's structure or ground state is in some doubt; see the notes after the results.", "values": {"electronic_permittivity": 3.05, "refractive_index": 1.75, "principal_refractive_indices": [1.733, 1.752, 1.752], "birefringence": 0.02, "reflectance_below_the_gap": 0.074, "electronic_polarisability_Å3_per_formula_unit": 7.67, "electronic_permittivity_tensor": [[3.07, 0, 0], [0, 3.07, 0], [0, 0, 3.0]], "born_charges_e": [{"site": "Zn", "mean": 2.17, "tensor": [[2.24, 0, 0], [0, 2.16, 0.25], [0, 0.25, 2.11]]}, {"site": "Si", "mean": 3.13, "tensor": [[3.17, -0.03, 0], [0.03, 3.17, 0], [0, 0, 3.05]]}, {"site": "O", "mean": -1.87, "tensor": [[-1.79, -0.22, 0.17], [-0.22, -1.99, -0.46], [0.19, -0.47, -1.82]]}]}, "measured": ["Measured on Zn2SiO4 (R-3): refractive index 1.72.", "Measured on Zn2SiO4 (willemite, R-3): size of the birefringence 0.03 (at 589 nm).", "Measured on Zn2SiO4 (rhombohedral, R-3): size of the birefringence 0.02."], "structure": {"cell": {"a": 7.013, "c": 6.442}, "sites": [["Zn", "8d", 0.3438, 0.25, 0.125], ["Si", "4a", 0, 0, 0], ["O", "16e", 0.0151, 0.693, 0.3921]], "relaxed_in": "r²SCAN", "starting_structure": "a measured one from the Crystallography Open Database"}, "ground_state": {"method": "r²SCAN", "program": "dft", "energy_above_hull_meV_per_atom": 15, "magnetic_order": "none"}, "notes_on_the_results": {"notes": ["The remaining notes are on the crystal's structure and ground state.", "The crystal lies 15 meV per atom above another structure of this formula, a measured one (COD 9007627) in space group R-3."]}, "run_times": {"this_property": ["HSE06 single point (14 atoms, 3×3×3 k-mesh): 9 s on 16 vCPUs (AMD EPYC).", "HSE06 DFPT permittivity and Born charges with their ground state (14 atoms, 3×3×3 k-mesh): 2.6 min on 16 vCPUs (AMD EPYC).", "Together these used 44 vCPU-minutes."]}}